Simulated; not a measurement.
{"formula": "CrRh4", "space_group": "I4/mmm", "property": "orbital make-up of the electronic states", "method": {"name": "r²SCAN, with Löwdin's projections of the states", "program": "our DFT code", "known_error": "In our tests on 61 crystals, our DFT code and VASP agreed within 0.05 eV on a centre and 1 point on a share nine times in ten, but another choice of orbitals often changes a share by 10 to 60% of itself, and typically moves a centre by 0.1 eV, or by 0.3 for an early metal's d and 0.7 for a metal's p."}, "notes": ["Our DFT code projects the states on free atoms' orbitals, made orthogonal by Löwdin's method, and our own script averages over energy, so counts and shares are approximate.", "A shell's centre is the mean energy of the middle 80% of its filled states, over all its element's atoms, and its marks are the means around their 10% and 90% points. Its count includes its share of the bonds, so a formally empty shell has one too.", "Energies are from the Fermi level, and states are counted down to −12 eV, or −17 for Cr 3d. A shell may have gaps between its marks, so its centre is a mean and needn't be a level. Weight in a distant band can pull a mark far out, and the centre too.", "Densities of states are of both spins, and are converged to about 5%, except beside narrow peaks and in dips. Those at the Fermi level are averaged over about 0.1 eV, so beside a steep edge they take in its tail.", "The rest of the states lies in shells that aren't named, such as most elements' outer s, or in no orbital, as between the atoms. Most metals' empty p shells aren't projected on, so their neighbours' counts and shares take in part of that weight.", "The remaining notes are on the crystal's structure and ground state.", "Another structure of this formula, one from Alexandria in space group I4/m, lies 9 meV per atom below the crystal.", "r²SCAN puts the magnetic metals Cr, Fe and Co too low in energy beside many of their compounds, so one that has been made can seem unstable, most of all where that element is among its competing phases.", "r²SCAN can give a metal moments that are too large, or that the real one lacks, and can choose the wrong order."], "structure": {"cell": {"a": 2.682, "c": 18.898}, "sites": [["Cr", "2a", 0, 0, 0], ["Rh", "4e", 0, 0, 0.2005], ["Rh", "4e", 0, 0, 0.4023]], "relaxed_in": "r²SCAN", "starting_structure": "a calculated one from the Alexandria database"}, "values": {"filled_shells": {"Cr 3d": {"electrons_per_atom": 4.9, "centre_eV": -2.13, "lower_mark_eV": -4.4, "upper_mark_eV": -0.6}, "Rh 4d": {"electrons_per_atom": 8.2, "centre_eV": -3.03, "lower_mark_eV": -5.3, "upper_mark_eV": -0.7}}, "states_at_the_fermi_level_per_eV_per_atom": 1.01, "mean_states_per_eV_per_atom_in_ranges_from_the_fermi_level": {"−1.5 to 0 eV": 1.35, "−0.3 to 0 eV": 0.93, "0 to 0.3 eV": 1.08, "0 to 1.5 eV": 0.91}, "shares_at_the_fermi_level_percent": {"Rh 4d": 81, "Cr 3d": 13, "the rest": 6}, "states_at_the_fermi_level_per_eV_per_atom_of_its_element": {"Cr 3d": 0.64, "Rh 4d": 1.03}}, "ground_state": {"method": "r²SCAN", "program": "our DFT code", "energy_above_hull_meV_per_atom": 45, "magnetic_order": "antiferromagnetic"}, "notes_on_the_results": {"notes": ["Within 1.5 eV of the Fermi level the density of states, per eV and atom and averaged over about 0.1 eV, is highest (1.71) at −1.05 eV. Within 1.5 eV of the Fermi level it is lowest (0.42) at +1.40 eV."]}, "run_times": {"this_property": ["Our DFT code, r²SCAN single point with density of states (10 atoms, 900 k-points, 5,508-point k-mesh for the density of states, spin-polarised): 1.7 min on 16 vCPUs (Intel Xeon)."]}}